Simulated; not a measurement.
{"step": "HI* → H* + I*", "covered_by": "CH2CHCH2*, 3 in the cell, or 2.7 a nm²", "face": "Mo(110)", "about": "Part of a network of reactions for the thermal atomic layer deposition of Mo on itself. The slab was cut from the crystal at rev-vdW-DF2's lattice (a = 3.149 Å), and is 6.7 Å thick, with its lowest 50% of atoms held. In rev-vdW-DF2's tests of this slab with Cl, CO and an adatom, a finer k-mesh than the energies' moved an energy of adsorption by up to 0.03 eV (1.5%), a wider cell (where the site was the same) by 0.02 eV (0.8%), and more held layers by 0.02 eV (0.9%), where the percentages are of those energies' mean size. ", "method": "Plane-wave PAW DFT in our DFT code. rev-vdW-DF2 made the structures and vibrations, from starts that learned potentials proposed, and r²SCAN+rVV10, optB88-vdW and RPBE are single points on those structures. optB88-vdW is close kin to rev-vdW-DF2, so their agreement shows little. RPBE has no dispersion, so it binds large fragments too weakly, to the slab and to each other. A star marks what is adsorbed. Energies are electronic, with no zero-point energy unless they say so. PET-MAD ran with D3 dispersion. The slab is Mo64, with its lowest 32 atoms held, in a cell of 1.12 nm² by 22.5 Å, with a dipole correction. Its k-mesh is 2×2 shifted for structures and 3×3 for energies, which are extrapolated from a Gaussian smearing of 0.2 eV. Each energy had a search for lower electronic states. rev-vdW-DF2's also tested for a magnet, and the other methods have spin only where it found one. In a bond or a structure the slab's atoms are marked (s) and the layer's (l), and z is from the slab's highest atom under the layer alone. Atoms count as bonded within 1.22 times the sum of their covalent radii plus 0.1 Å, and hollows of different stacking aren't told apart. Wavenumbers are with the slab held still, so by the reduced mass the stretch of a bond to one of its atoms is too low, by up to about half where that atom is much the lighter. The layer is held still too, so the stretch of a heavy atom's bond to one of its light atoms can be several times too low. The layer's copies are spectators, and whatever the equation names is added to them. Every structure has that same count, which stay whole on the slab but are arranged anew, and its energy is taken against the layer alone, as its own search arranged it, which needn't be the lowest way. What is added can squeeze the spectators into the rest of a small cell, which can cost more than on a wide face at this coverage. Only a metal atom that is added, bare or in a complex, may bond to spectators, and not if one of its ligands is their like. Any other bond to one counts as another species, and so as another step. Whether such a layer would form, or last at a process's temperature, isn't tested here. Each reactant and product is at its lowest found, in a cell of its own with the whole layer.", "the_layer_alone_in_rev-vdW-DF2": {"copies_by_their_bonds": {"C to 1 Mo; C to 2 Mo; C to 3 Mo; H to 1 Mo (×2)": 2, "C to 1 Mo; C to 3 Mo (×2); H to 1 Mo (×2)": 1}}, "search": "The learned potential PET-MAD began 18 scans and 40 guesses with the bonds half made, tried tops in 112 further arrangements of the spectators, and refined the lowest. A further search put DFT's top on the clean face among the spectators. DFT tried only the lowest few paths, and a lower one may exist. Moves between sites, of the spectators too, are taken to be faster than the step.", "known_errors": ["Against 15 barriers of small molecules on Ru, Rh, Ir and NiAl, derived from measurements (three are those of functionals that match molecular beams, one of them RPBE), the mean absolute error was 0.41 eV (46% of the mean size) in rev-vdW-DF2, 0.50 (55%) in r²SCAN+rVV10, 0.35 (39%) in optB88-vdW and 0.16 (18%) in RPBE. On average rev-vdW-DF2 put the 7 from the gas 0.56 eV (77%) too low, the 5 splittings on the surface 0.29 eV (31%) too low and the 3 recombinations 0.28 eV (22%) too high. In rev-vdW-DF2, 29 differences between them of over 0.2 eV (0.87 on average) were 58% off, and 86% had the right sign. So rev-vdW-DF2 missed our pass mark (0.2 eV and 25%, with differences under 50% off and 85% right in sign). RPBE met it. Trends between faces are barely tested. No measured case had a halogen, a precursor or a large ligand, or was on Mo or a silicide.", "That check is of clean faces. Among spectators only two values were checked, water's binding among O on Ru and CO's barrier to burning among O on Rh (with 0.44 of a layer, against the measured 0.5), and the mean absolute error was 0.18 eV (20% of the mean size) in rev-vdW-DF2, 0.33 (37%) in r²SCAN+rVV10, 0.18 (21%) in optB88-vdW and 0.27 (30%) in RPBE. These are too few for a pass.", "A lower arrangement may exist. A fragment that is no step's reactant has seldom had such a start.", "Of 161 random states and tops on covered faces, a search twice as long from another seed found one lower by over 0.1 eV for 29 (18%), by 1.12 eV at most, and only a higher one for 25. It found one for 1 of the 2 that had none.", "In 14 random cases with no spin in the narrower cells, VASP's r²SCAN+rVV10 gave the saddles' heights over their two ends within 0.008 eV of this program's on average (1.0% of their mean size), and 0.04 eV at worst."], "outcome": "The top is a saddle that was converged on DFT's forces, with a negative curvature along its mode. DFT relaxations from its two sides gave the structures before and after it. Those could stop at 0.05 eV/Å, so either may be a shelf and no true minimum.", "top_above_the_reactants_eV": {"covered": {"rev-vdW-DF2": 0.32, "r²SCAN+rVV10": 0.37, "optB88-vdW": 0.3, "RPBE": 0.32, "range": "0.07 eV, 21% of their mean size (0.07 eV without RPBE)"}, "clean": {"rev-vdW-DF2": 0.02, "r²SCAN+rVV10": 0.01, "optB88-vdW": 0.03, "RPBE": 0.04}}, "top_above_the_free_molecule_eV": {"covered": {"rev-vdW-DF2": -0.48, "r²SCAN+rVV10": -0.5, "optB88-vdW": -0.5, "RPBE": 0.26, "range": "0.76 eV, 175% of their mean size (0.02 eV without RPBE)", "signs": "differ, but only by RPBE's"}, "clean": {"rev-vdW-DF2": -0.89, "r²SCAN+rVV10": -0.99, "optB88-vdW": -0.86, "RPBE": -0.27}}, "top_above_the_products_eV": {"covered": {"rev-vdW-DF2": 2.76, "r²SCAN+rVV10": 3.04, "optB88-vdW": 2.77, "RPBE": 2.74, "range": "0.30 eV, 11% of their mean size (0.28 eV without RPBE)"}, "clean": {"rev-vdW-DF2": 2.46, "r²SCAN+rVV10": 2.68, "optB88-vdW": 2.46, "RPBE": 2.41}}, "reaction_energy_eV": {"covered": {"rev-vdW-DF2": -2.44, "r²SCAN+rVV10": -2.67, "optB88-vdW": -2.47, "RPBE": -2.42, "range": "0.25 eV, 10% of their mean size (0.23 eV without RPBE)", "signs": "agree"}, "clean": {"rev-vdW-DF2": -2.44, "r²SCAN+rVV10": -2.66, "optB88-vdW": -2.44, "RPBE": -2.37}}, "rise_of_the_top_from_the_clean_face_eV": {"rev-vdW-DF2": 0.41, "r²SCAN+rVV10": 0.49, "optB88-vdW": 0.36, "RPBE": 0.53, "range": "0.17 eV, 38% of their mean size (0.13 eV without RPBE)", "signs": "agree"}, "rates": {"about": "By transition-state theory, at kT/h over the highest in free energy of the top and the two sides, with no tunnelling, diffusion or count of equivalent paths. Where two fragments meet, a constant is per site, and is to be multiplied by both coverages. The adsorbate's atoms vibrate harmonically on a rigid slab, with imaginary modes and those under 50 cm⁻¹ raised to that, which understates the entropy of what is loosely bound. They leave out the layer's own vibrations and the entropy of its arrangements.", "°C": [200, 300, 400], "forward": {"rev-vdW-DF2_zero_point_change_to_the_top_eV": -0.04, "rev-vdW-DF2_prefactor_over_the_top_at_300_°C_per_s": "7.1e+12", "log10_rate_constant_per_s": {"rev-vdW-DF2": [9.9, 10.4, 10.8], "r²SCAN+rVV10": [9.3, 10.0, 10.4], "optB88-vdW": [10.0, 10.6, 10.9], "RPBE": [9.9, 10.4, 10.8], "range": [0.7, 0.6, 0.5], "range_without_RPBE": [0.7, 0.6, 0.5]}}, "backward": {"rev-vdW-DF2_zero_point_change_to_the_top_eV": -0.09, "rev-vdW-DF2_prefactor_over_the_top_at_300_°C_per_s": "1.6e+13", "log10_rate_constant_per_s": {"rev-vdW-DF2": [-15.3, -10.2, -6.7], "r²SCAN+rVV10": [-18.3, -12.7, -8.8], "optB88-vdW": [-15.5, -10.4, -6.8], "RPBE": [-15.0, -10.0, -6.5], "range": [3.3, 2.7, 2.3], "range_without_RPBE": [3.0, 2.5, 2.1]}}, "from_the_gas": {"about": "Of an ideal gas that is trapped at every collision, and then either leaves or takes this step, on 15 sites a nm². It assumes a free way to where the path begins, which may be a ready hole in the layer, so the real chance may be orders of magnitude lower.", "collisions_per_site_and_s_at_10_Pa": [7100.0, 6500.0, 6000.0], "log10_chance_per_collision_if_the_way_in_is_free": {"rev-vdW-DF2": [0.0, 0.0, 0.0], "r²SCAN+rVV10": [0.0, 0.0, 0.0], "optB88-vdW": [0.0, 0.0, 0.0], "RPBE": [-4.8, -4.3, -3.9], "range": [4.8, 4.3, 3.9], "range_without_RPBE": [0.0, 0.0, 0.0]}}}, "in_rev-vdW-DF2": {"apart": {"HI*": "I to 3 Mo", "H*": "H to 3 Mo", "I*": "I to 3 Mo"}, "along_the_path": {"before": {"eV_against_the_top_on_the_structures_mesh": -0.04, "parting_I1–H2_Å": 1.81, "bonded": "I to 3 Mo"}, "top": {"eV_against_the_top_on_the_structures_mesh": 0.0, "parting_I1–H2_Å": 1.9, "bonded": "I to 2 Mo"}, "after": {"eV_against_the_top_on_the_structures_mesh": -2.39, "parting_I1–H2_Å": 3.09, "bonded": "I to 3 Mo; H to 3 Mo"}}, "at_the_top": {"bonds_to_the_slab_Å": {"I1–Mo(s)": [2.77, 2.8]}, "own_bonds_Å": {"I1–H2": 1.9}, "bader_charge_e": -0.33, "bader_charges_e": {"I1": -0.15, "H2": -0.19}, "work_function_eV": {"the_layer_alone": 3.64, "with_it": 3.64}, "wavenumbers_cm-1": "445i 43 68 121 390 820", "to_the_nearest_spectators_Å": ["H2–H(l) 2.07", "H2–H(l) 2.37", "I1–H(l) 3.57"], "structure_Å": "I1 0.00 0.00 2.30; H2 1.83 0.32 2.69; Mo(s) 0.71 -1.24 -0.11; Mo(s) -0.29 1.36 -0.09; H(l) 2.59 2.14 2.09; H(l) 3.82 -0.79 2.01; H(l) 1.39 -3.25 2.83"}}, "notes": ["On the clean face, the saddle's mode hardly changes the reacting I–H distance, so it's mainly another motion, such as a turn, a slide or an approach to the slab."], "doubts": ["The barrier to getting through the layer from the gas has no estimate here, and may be what limits this step.", "Some of these results are doubtful; see the notes after them."], "notes_on_the_results": {"doubts": ["In rev-vdW-DF2 1 of 5 starts of HI* on the clean face didn't stay as they were. The lowest of those became H* + I*, 2.49 eV below the given state, which may be short-lived."]}, "run_times": ["a search for a fragment's layers with the learned potential PET-MAD (128 atoms): 2,305 s on 16 vCPUs (AMD EPYC).", "anneals by molecular dynamics, and relaxations with a learned potential, and not DFT (88 atoms): 115 s on one shared H100.", "relaxations with a learned potential, and not DFT (88 atoms): 1 s on one shared H100.", "rev-vdW-DF2 relaxation of a slab in our DFT code, 4 runs (88 atoms): 65 to 91 s each on 16 vCPUs (AMD EPYC).", "rev-vdW-DF2 single point on a slab in our DFT code, with a search for lower electronic states, 4 runs (88 to 90 atoms): 32 to 432 s each on 16 vCPUs (AMD EPYC, Intel Xeon).", "a search for a fragment's poses with the learned potential PET-MAD (66 atoms): 102 s on 16 vCPUs (AMD EPYC).", "a search for a step's saddles with the learned potential PET-MAD, 3 runs (66 to 90 atoms): 617 to 1,319 s each on 16 vCPUs (AMD EPYC, Intel Xeon).", "a search for a fragment's poses among spectators with the learned potential PET-MAD (90 atoms): 225 s on 16 vCPUs (Intel Xeon).", "rev-vdW-DF2 search for a saddle and its ends in our DFT code, with the learned potential PET-MAD choosing the steps (90 atoms): 923 s on 16 vCPUs (Intel Xeon).", "r²SCAN+rVV10 single point on a slab in our DFT code, with a search for lower electronic states, 2 runs (88 to 90 atoms): 117 to 311 s each on 16 vCPUs (AMD EPYC, Intel Xeon).", "optB88-vdW single point on a slab in our DFT code, with a search for lower electronic states, 2 runs (88 to 90 atoms): 44 to 171 s each on 16 vCPUs (AMD EPYC, Intel Xeon).", "RPBE single point on a slab in our DFT code, with a search for lower electronic states, 2 runs (88 to 90 atoms): 41 to 77 s each on 16 vCPUs (AMD EPYC, Intel Xeon).", "rev-vdW-DF2 force constants of an adsorbate by finite differences in our DFT code (90 atoms): 151 s on 16 vCPUs (AMD EPYC)."]}